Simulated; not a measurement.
{"formula": "Sr2FeO3F", "space_group": "P4/nmm", "property": "vacancy", "of": {"defect": "F vacancy", "ends_as": "O on F's site beside a vacancy of O", "charge": 0}, "method": {"name": "r²SCAN+U (U = 2.5 eV on Fe) supercell, relaxed in a fixed cell", "program": "dft", "known_error": ""}, "notes": ["It is in an antiferromagnetic supercell of 112 atoms that repeats every 10.9 Å.", "With a U, the energy of elemental F has a shift that is fitted to measured formation enthalpies.", "In the compound the chemical potential of F is at most its element's, and wherever it is lower, the vacancy costs less by as much.", "Only the neutral defect was calculated, though in a crystal with a gap a charged one may cost less.", "The remaining notes are on the crystal's structure and ground state.", "In our tests on oxides, the gap in r²SCAN with a U missed measured ones by 0.5 eV on average, and was about as often too wide as too narrow.", "r²SCAN+U can choose the wrong magnetic order, or give one to a crystal that really has none."], "values": {"formation_energy_with_its_atom_put_in_its_element_eV": 5.96, "element_as": "F₂'s fitted energy", "change_of_net_moment_muB": 1.0}, "structure": {"origin_choice": 2, "cell": {"a": 3.865, "c": 13.154}, "sites": [["Sr", "2c", 0.25, 0.25, 0.1045], ["Sr", "2c", 0.25, 0.25, 0.3771], ["Fe", "2c", 0.25, 0.25, 0.7719], ["O", "2c", 0.25, 0.25, 0.9174], ["O", "4f", 0.75, 0.25, 0.2544], ["F", "2c", 0.25, 0.25, 0.5658]], "relaxed_in": "r²SCAN+U (U = 2.5 eV on Fe)", "starting_structure": "a measured one from the Crystallography Open Database"}, "ground_state": {"method": "r²SCAN+U", "program": "dft", "energy_above_hull_meV_per_atom": 3, "magnetic_order": "antiferromagnetic"}, "notes_on_the_results": {"notes": ["Relaxing moves the nearest atoms: 5 Sr by 0.03 Å inwards on average; 1 Fe by 0.25 Å inwards. One O atom moves into the empty site and leaves its own, so the defect is an antisite beside a vacancy of O. The distances that shorten by 0.4 Å or more, to under 3.6 Å, are 1 O–Sr from 5.22 to 2.81 Å, 2 O–Sr from 4.61 to 2.92 Å, 1 O–O from 3.86 to 2.95 Å, 2 F–O from 4.53 to 3.46 Å and 2 F–O from 5.95 to 3.59 Å.", "The crystal's gap in r²SCAN+U is 2.79 eV, and the vacancy leaves 1.0 electrons in it, about 0.9 eV above the valence band. Its empty levels lie down to about 0.3 eV under the conduction band, and further filled levels lie up to about 0.2 eV above the valence band.", "Taken as a simple anion's, the vacancy frees one electron. A U can hold it on single atoms, so relaxations were started with it on chosen atoms, and with none chosen. In the lowest, it goes mainly to 1 Fe at 4.7 Å from the empty site. The moment within that atom's sphere is 3.2 μB, against 3.8 in the crystal. Of the three starts, one ended in that state. The start on 1 Fe at 2.7 Å ended with it on 1 Fe at 2.7 Å, 0.29 eV higher. The start on 1 Fe at 4.7 Å ended with it on 1 Fe at 4.7 Å, 0.49 eV higher. Other placements may be lower.", "A learned potential (PET-OMat) gave DFT its first guess. It also pushed the atoms around this vacancy to look for other minima, and the lowest that it reached in that way led DFT to the form that counts. Such a search can miss a still lower one. Also relaxed: the same site from its first guess, 0.32 eV higher (its largest move is Fe's 0.33 Å and its highest filled level lies about 1.2 eV above the valence band)."]}, "run_times": {"this_property": ["The learned potential PET-OMat, relaxations of a supercell with a vacancy (111 atoms, 1 defect position): 90 s on 16 vCPUs (AMD EPYC).", "r²SCAN+U relaxation in a fixed cell, 7 runs (4 k-points, spin-polarised): from 1.8 min (111 atoms, 6 steps) to 6.7 min (111 atoms, 13 steps) on 16 vCPUs (AMD EPYC), summing to 23 min.", "r²SCAN+U single point (28 atoms, 16 k-points, spin-polarised): 18 s on 4 vCPUs (AMD EPYC).", "r²SCAN+U single point, 3 runs (spin-polarised): from 16 s (28 atoms, 72 k-points) to 3.7 min (111 atoms, 18 k-points) on 16 vCPUs (AMD EPYC), summing to 7.7 min.", "Together these used 8.6 vCPU-hours.", "Its runs, timed or not, include those on the perfect crystal, but not any shared ones behind its element's energy."]}}